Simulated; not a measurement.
{"material": "amorphous SiO₂/largely crystalline HfO₂ with an oxide layer of Ac, at 10.9×10¹⁴ cations/cm²", "family": "thinner and thicker dipole layers between amorphous silica and largely crystalline hafnia", "design": {"dopant": "Ac", "codopant": null, "share": 50, "cations": 12}, "added_cations_1e14_per_cm2": {"Ac": 10.88}, "method": "Learned potentials made this structure. NEP89 quenched the two films, and PET-MAD relaxed them, and then, with every mass set to 25 u, melted the middle of the stack at 5000 K, held it at 3200 K for 4.5 ps, cooled it to 1400 K in 9 ps and then to 100 K, and relaxed it. r²SCAN at 500 eV (PAW, Γ point, dipole correction) then relaxed it for up to 12 steps, towards 0.12 eV/Å. Atoms tagged 0 stayed where the potentials put them, and those tagged 2 moved as one body. The undoped stacks' and crystalline oxides' values were calculated beforehand in the DFT code, with the same PAW files. A threshold shift is the vacuum step of a blank, which is the same stack with a layer of HfO₂, less this stack's. The blank's layer has as many cations as this one. What HSE06 adds to the blank is taken from a blank with eight. No cell was tested for whether bonds still join the silica to the hafnia.", "check_against_measurements": "At this dose the method failed its check. With La, Al and Y, mean shifts from the blank were 0.37 V off, where predicting no shift gives 0.29, though the three came out in the measured order. From the stack with no layer, which wasn't the check's zero, they were 0.20 V off. The measured values were interpolated or scaled from other doses, and the other elements and quantities are unchecked at this one. No measured shift was compared for Ac.", "limits": "There is no silicon channel, gate metal or fixed charge, and the layer was put at the interface by hand. The potentials have no explicit long-range electrostatics. PET-MAD's energies favour large dipoles more than r²SCAN's do, so it probably exaggerates differences between layers. The slab's free faces can set its gap. The melt's height is fixed by an assumed volume for each oxide, which the added thickness mostly repeats.", "note": "This is one small glass. Its step scatters from glass to glass by 0.6 to 1.2 V, depending on the layer, so only the mean of many is a prediction. A state's shares are as the DFT code divides it among the atoms, and another division would give other shares.", "zero_of_the_shifts": "The blank only adds HfO₂ to HfO₂, which should shift nothing, yet its vacuum step lies 0.41 ± 0.05 V from that of the stack with no layer, for an unknown cause. So the zero of these shifts is unsure by about that much, and those from the blank were mostly more negative than the measured ones.", "threshold_shift_of_all_cells_V": {"mean": -0.761, "standard_error": 0.081, "cells": 127, "mean_from_the_stack_with_no_layer": -0.349}, "r2SCAN": {"vacuum_step_hafnia_less_silica_eV": -0.181, "slab_gap_eV": 3.683, "highest_filled_state_shares": {"O": 0.92, "Si": 0.0, "Hf": 0.0, "Ac": 0.08}, "lowest_empty_state_shares": {"O": 0.71, "Si": 0.15, "Hf": 0.02, "Ac": 0.12}, "threshold_shift_V": -1.172, "largest_force_left_eV_per_angstrom": 0.115, "dopants": {"Ac": {"effective_coordination_number": 5.63, "oxygen_bond_angstrom": 2.515, "share_of_its_oxygens_on_Si": 0.38, "share_of_its_oxygens_on_Hf": 0.51}}, "Si_O_Si_bridges": 42, "oxygens_on_one_Si": 13, "O_O_bonds": 0}, "structure_from_the_learned_potentials": {"cell_angstrom": [10.5, 10.5, 31.0], "elements": "O O O O Si Si O Si Si Si Si O O Si O O O O Si O O O Si O O O Si Si O Si Si Si Si O O O O Si O O O Si O Si O O O O Si O O O O O O Si Si O Si O O O O O Si O O O O Si O O Hf O O O O O O O O O O O O O O Hf O Hf O Hf O O Hf O O O O O Hf Hf O Hf O O O O O Hf O Hf Hf Hf O Hf O Hf O Hf O O O O O O Hf Hf Hf O Hf O O O Hf Hf Hf O O O O Hf Hf O O Ac Ac Ac O O Ac O Ac Ac O O O Ac Ac O O O Ac O O O Ac O O O O Ac O Ac", "tags": "111001101011111101001001001001000101011101111011100000110100111010100101112111121122211222112212121121212222222112221212121211122212112121121112111111111111111111111111111111", "positions_angstrom": [[5.632, 5.333, 13.589], [7.971, 6.274, 13.046], [0.572, 4.364, 20.15], [1.158, 9.436, 7.096], [10.282, 9.322, 7.902], [6.767, 5.42, 12.401], [3.55, 2.6, 11.832], [3.871, 9.848, 6.41], [10.246, 1.186, 12.636], [7.702, 5.45, 6.361], [4.021, 0.15, 9.263], [3.912, 6.718, 10.621], [1.659, 5.221, 11.041], [9.479, 7.049, 13.147], [3.247, 3.138, 14.875], [1.28, 1.534, 12.164], [6.388, 6.367, 6.162], [5.698, 0.466, 19.958], [8.786, 3.986, 8.755], [4.925, 8.612, 6.24], [1.65, 2.83, 9.906], [4.45, 1.598, 8.731], [5.206, 7.167, 6.923], [7.813, 9.496, 10.763], [5.641, 7.363, 8.488], [8.546, 9.056, 5.322], [4.336, 6.22, 14.161], [4.771, 2.083, 7.218], [7.656, 3.997, 5.627], [1.305, 4.401, 9.664], [1.164, 9.407, 5.484], [3.706, 4.853, 7.818], [9.131, 0.048, 5.725], [4.85, 4.914, 8.992], [3.899, 6.18, 6.883], [7.924, 3.526, 10.001], [9.299, 10.493, 7.355], [7.83, 2.725, 11.358], [5.302, 10.01, 10.028], [4.251, 0.259, 14.757], [9.624, 7.906, 7.441], [9.412, 9.153, 10.942], [4.632, 7.755, 13.799], [6.477, 10.352, 11.12], [1.984, 7.789, 11.983], [0.422, 7.996, 5.076], [2.853, 0.438, 10.395], [6.343, 6.009, 10.937], [5.239, 6.308, 9.743], [3.931, 3.467, 6.986], [6.352, 2.299, 7.086], [4.395, 0.877, 6.175], [0.125, 0.099, 5.018], [2.744, 9.601, 5.225], [0.075, 5.987, 13.65], [2.402, 1.916, 11.008], [9.46, 7.758, 5.806], [10.241, 4.495, 9.265], [7.792, 2.586, 6.432], [8.871, 6.288, 5.586], [7.119, 3.799, 12.365], [6.86, 1.456, 11.18], [9.308, 8.196, 14.256], [8.246, 1.367, 5.443], [3.436, 9.876, 16.11], [8.867, 2.793, 7.644], [10.27, 1.475, 14.207], [2.251, 5.004, 8.517], [7.91, 5.144, 7.967], [2.649, 6.408, 11.635], [3.472, 9.816, 7.998], [10.24, 9.346, 9.549], [1.724, 2.511, 20.534], [7.856, 0.02, 16.005], [1.449, 9.562, 25.979], [5.972, 7.671, 20.655], [10.042, 8.864, 17.383], [0.556, 0.708, 20.51], [5.835, 4.895, 20.979], [6.691, 6.064, 25.982], [3.403, 7.59, 20.053], [3.091, 4.233, 20.263], [1.763, 7.812, 24.162], [9.506, 9.567, 25.929], [9.503, 6.072, 25.936], [0.365, 2.644, 22.058], [0.486, 5.978, 22.063], [5.544, 0.815, 25.55], [4.294, 4.322, 23.969], [8.136, 6.068, 24.46], [5.001, 9.196, 16.415], [4.364, 7.985, 21.866], [4.293, 0.815, 23.964], [7.019, 4.317, 24.166], [0.095, 4.332, 18.088], [7.018, 0.816, 24.166], [3.333, 6.104, 22.224], [4.249, 6.074, 25.927], [8.399, 6.133, 22.298], [1.042, 4.376, 16.247], [5.548, 4.316, 25.553], [7.086, 9.553, 20.561], [7.018, 7.816, 24.168], [4.263, 4.146, 21.904], [1.767, 0.815, 24.162], [9.546, 0.816, 23.976], [9.505, 2.566, 25.93], [6.692, 9.566, 25.982], [1.764, 4.318, 24.156], [2.881, 9.564, 24.446], [4.25, 9.567, 25.919], [9.575, 0.975, 21.83], [4.442, 0.786, 21.751], [0.301, 0.814, 25.557], [9.545, 4.318, 23.977], [5.543, 7.815, 25.554], [2.79, 8.667, 17.31], [0.302, 4.315, 25.557], [8.573, 4.527, 20.197], [0.299, 7.813, 25.56], [1.687, 5.942, 18.398], [1.448, 6.061, 25.98], [0.815, 7.944, 20.602], [1.448, 2.568, 25.973], [2.999, 2.512, 22.316], [3.206, 1.154, 20.154], [7.29, 6.106, 20.514], [2.884, 6.066, 24.448], [8.134, 9.566, 24.458], [4.251, 2.567, 25.918], [9.772, 4.327, 21.852], [6.692, 2.566, 25.977], [5.708, 9.648, 22.11], [3.117, 9.556, 22.148], [8.136, 2.566, 24.456], [9.802, 7.682, 21.853], [2.883, 2.567, 24.444], [5.489, 2.487, 21.905], [8.377, 2.615, 22.265], [9.546, 7.813, 23.976], [8.604, 7.772, 20.13], [1.898, 6.08, 20.444], [8.414, 7.721, 17.89], [4.293, 7.814, 23.966], [9.932, 10.225, 12.063], [2.026, 9.654, 19.441], [3.284, 3.319, 17.226], [5.108, 2.263, 13.727], [8.331, 0.682, 20.249], [6.976, 6.092, 18.543], [6.954, 2.723, 20.1], [7.23, 7.271, 16.329], [4.887, 7.376, 17.959], [1.316, 3.884, 13.904], [4.056, 5.93, 15.722], [6.447, 2.576, 15.553], [3.119, 5.706, 13.106], [1.021, 7.24, 16.21], [9.891, 0.776, 16.528], [5.68, 3.244, 18.036], [9.077, 3.046, 17.463], [9.277, 2.303, 11.93], [7.311, 4.493, 16.579], [3.358, 0.706, 17.118], [8.698, 9.512, 22.207], [9.584, 7.694, 11.62], [6.912, 8.812, 14.571], [1.303, 2.609, 18.431], [2.176, 9.401, 15.079], [5.841, 10.092, 12.563], [6.944, 9.06, 18.52], [5.991, 0.75, 17.353], [9.53, 6.007, 17.458], [3.217, 9.544, 12.898]]}, "structure_after_r2SCAN": {"cell_angstrom": [10.5, 10.5, 31.0], "elements": "O O O O Si Si O Si Si Si Si O O Si O O O O Si O O O Si O O O Si Si O Si Si Si Si O O O O Si O O O Si O Si O O O O Si O O O O O O Si Si O Si O O O O O Si O O O O Si O O Hf O O O O O O O O O O O O O O Hf O Hf O Hf O O Hf O O O O O Hf Hf O Hf O O O O O Hf O Hf Hf Hf O Hf O Hf O Hf O O O O O O Hf Hf Hf O Hf O O O Hf Hf Hf O O O O Hf Hf O O Ac Ac Ac O O Ac O Ac Ac O O O Ac Ac O O O Ac O O O Ac O O O O Ac O Ac", "tags": "111001101011111101001001001001000101011101111011100000110100111010100101112111121122211222112212121121212222222112221212121211122212112121121112111111111111111111111111111111", "positions_angstrom": [[5.544, 5.243, 13.464], [7.887, 6.286, 13.008], [0.319, 4.456, 19.986], [1.158, 9.436, 7.096], [10.282, 9.322, 7.902], [6.733, 5.393, 12.354], [3.466, 2.688, 11.646], [3.871, 9.848, 6.41], [10.215, 1.165, 12.587], [7.702, 5.45, 6.361], [4.01, 0.157, 9.257], [3.879, 6.661, 10.559], [1.618, 5.158, 11.004], [9.393, 7.056, 13.064], [3.143, 3.214, 14.75], [1.24, 1.477, 12.071], [6.388, 6.367, 6.162], [5.441, 0.576, 19.786], [8.786, 3.986, 8.755], [4.925, 8.612, 6.24], [1.536, 2.77, 9.778], [4.45, 1.598, 8.731], [5.206, 7.167, 6.923], [7.797, 9.528, 10.619], [5.641, 7.363, 8.488], [8.546, 9.056, 5.322], [4.293, 6.202, 14.039], [4.771, 2.083, 7.218], [7.656, 3.997, 5.627], [1.28, 4.369, 9.628], [1.164, 9.407, 5.484], [3.706, 4.853, 7.818], [9.131, 0.048, 5.725], [4.883, 4.899, 8.943], [3.899, 6.18, 6.883], [7.895, 3.545, 9.965], [9.299, 10.493, 7.355], [7.82, 2.716, 11.308], [5.293, 9.994, 9.966], [4.097, 0.312, 14.619], [9.624, 7.906, 7.441], [9.371, 9.152, 10.897], [4.655, 7.701, 13.608], [6.474, 10.368, 11.041], [1.892, 7.778, 11.77], [0.422, 7.996, 5.076], [2.805, 0.435, 10.324], [6.348, 5.99, 10.883], [5.228, 6.288, 9.73], [3.931, 3.467, 6.986], [6.352, 2.299, 7.086], [4.395, 0.877, 6.175], [0.125, 0.099, 5.018], [2.744, 9.601, 5.225], [0.002, 5.994, 13.502], [2.324, 1.917, 10.914], [9.46, 7.758, 5.806], [10.229, 4.529, 9.21], [7.792, 2.586, 6.432], [8.871, 6.288, 5.586], [7.153, 3.794, 12.324], [6.839, 1.473, 11.062], [9.262, 8.192, 14.181], [8.246, 1.367, 5.443], [3.231, 9.869, 15.918], [8.867, 2.793, 7.644], [10.215, 1.513, 14.135], [2.251, 5.004, 8.517], [7.91, 5.144, 7.967], [2.585, 6.389, 11.561], [3.472, 9.816, 7.998], [10.255, 9.356, 9.53], [1.439, 2.579, 20.346], [7.711, 0.06, 15.972], [1.194, 9.665, 25.78], [5.731, 7.762, 20.544], [9.879, 8.975, 17.353], [0.302, 0.775, 20.36], [5.584, 4.998, 20.826], [6.436, 6.167, 25.782], [3.146, 7.706, 19.867], [2.839, 4.302, 20.064], [1.508, 7.915, 23.963], [9.251, 9.67, 25.73], [9.248, 6.174, 25.737], [0.088, 2.735, 21.872], [0.22, 6.074, 21.881], [5.288, 0.917, 25.351], [4.038, 4.424, 23.77], [7.88, 6.17, 24.26], [4.789, 9.207, 16.238], [4.075, 8.1, 21.661], [4.038, 0.917, 23.764], [6.764, 4.419, 23.967], [-0.155, 4.437, 17.921], [6.763, 0.918, 23.966], [3.055, 6.201, 22.041], [3.994, 6.177, 25.728], [8.147, 6.241, 22.133], [0.801, 4.398, 16.09], [5.292, 4.419, 25.354], [6.804, 9.66, 20.365], [6.762, 7.919, 23.969], [4.001, 4.24, 21.694], [1.511, 0.917, 23.962], [9.29, 0.918, 23.776], [9.25, 2.668, 25.731], [6.437, 9.669, 25.782], [1.509, 4.421, 23.957], [2.626, 9.666, 24.246], [3.995, 9.67, 25.719], [9.303, 1.064, 21.628], [4.161, 0.886, 21.522], [0.046, 0.917, 25.357], [9.29, 4.421, 23.777], [5.288, 7.918, 25.355], [2.566, 8.657, 17.09], [0.046, 4.418, 25.358], [8.325, 4.641, 20.039], [0.044, 7.916, 25.361], [1.492, 5.968, 18.22], [1.192, 6.163, 25.781], [0.566, 8.018, 20.406], [1.193, 2.67, 25.774], [2.718, 2.61, 22.131], [2.926, 1.247, 19.939], [7.033, 6.212, 20.35], [2.629, 6.168, 24.249], [7.878, 9.669, 24.258], [3.996, 2.669, 25.718], [9.514, 4.427, 21.659], [6.437, 2.668, 25.778], [5.418, 9.76, 21.922], [2.839, 9.67, 22.007], [7.88, 2.668, 24.257], [9.554, 7.783, 21.649], [2.627, 2.67, 24.244], [5.199, 2.582, 21.699], [8.11, 2.709, 22.087], [9.291, 7.915, 23.776], [8.365, 7.859, 19.965], [1.639, 6.18, 20.248], [8.204, 7.833, 17.756], [4.038, 7.917, 23.766], [9.857, 10.204, 12.041], [1.73, 9.737, 19.134], [3.047, 3.412, 17.125], [4.998, 2.303, 13.581], [8.088, 0.769, 20.045], [6.762, 6.2, 18.4], [6.713, 2.831, 19.887], [7.058, 7.33, 16.182], [4.636, 7.388, 17.775], [1.196, 3.881, 13.778], [4.074, 5.924, 15.606], [6.328, 2.593, 15.397], [3.039, 5.729, 13.031], [0.756, 7.324, 15.999], [9.721, 0.976, 16.543], [5.415, 3.409, 17.861], [8.799, 3.175, 17.378], [9.275, 2.276, 11.818], [7.042, 4.63, 16.402], [3.014, 0.683, 16.931], [8.421, 9.61, 22.041], [9.476, 7.678, 11.524], [6.823, 8.898, 14.488], [0.978, 2.64, 18.268], [2.07, 9.324, 14.814], [5.835, 10.133, 12.473], [6.694, 9.143, 18.373], [5.727, 0.822, 17.131], [9.311, 6.114, 17.306], [3.203, 9.51, 12.742]]}, "run_times": ["melt and quench of 2 cells with the learned potential PET-MAD, 64 runs (174 atoms): 2,699 to 5,147 s each on 4 vCPUs (AMD EPYC, Intel Xeon).", "r²SCAN relaxation, 128 runs (174 atoms): 419 to 4,135 s each on 16 vCPUs (AMD EPYC, Intel Xeon).", "a step, with no result as it stopped with an error, 8 runs: 7 to 9 s each on 16 vCPUs (AMD EPYC, Intel Xeon)."]}